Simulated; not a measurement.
{"series": "Ions by the loss of X from SiX, in the gas", "what_changes": "the ligand X", "about": "These values are gathered from the members' own records, and the series may have further members that aren't given here. A pair of members is compared in the methods that have both. The methods disagree on it if two put it in opposite orders, each by more than any stated margin, and it's otherwise too close to tell if one is within that margin. Signs are counted likewise. A percentage is null where the mean size is within the margin. Agreement between methods doesn't show that they're right.", "quantities": [{"quantity": "the threshold at 0 K of dissociative attachment, with the electron on what is lost, in eV", "methods_and_checks": ["A threshold is the least energy that an electron has to bring for the parts at rest, with no barrier or resonance calculated, and a negative one means that the step gives out energy. Single points in PySCF, in a triple-zeta basis with diffuse functions (quadruple zeta for CCSD(T)), on ωB97X-D3(BJ) structures, with a shared spin–orbit shift and, unless the value is vertical, zero-point energy. A member may never have been made. Each ion has the lowest form that any start reached. Other isomers weren't searched for, and may lie lower. Thresholds of attachment aren't checked against measurements."], "members": [{"member": "e⁻ + SiCp → Si + Cp⁻ (X = Cp)", "ωB97M-V": 1.3, "PBE0-D3(BJ)": 1.42, "r²SCAN-D4": 1.37, "B2GP-PLYP-D3(BJ)": 1.22, "CCSD(T)": 1.19}, {"member": "e⁻ + SiH → Si + H⁻ (X = H)", "ωB97M-V": 2.33, "PBE0-D3(BJ)": 2.39, "r²SCAN-D4": 2.32, "B2GP-PLYP-D3(BJ)": 2.48, "CCSD(T)": 2.33}, {"member": "e⁻ + SiMe → Si + CH3⁻ (X = Me)", "ωB97M-V": 2.98, "PBE0-D3(BJ)": 3.04, "r²SCAN-D4": 2.95, "B2GP-PLYP-D3(BJ)": 2.94, "CCSD(T)": 2.88}, {"member": "e⁻ + SiEt → Si + C2H5⁻ (X = Et)", "ωB97M-V": 3.08, "PBE0-D3(BJ)": 3.16, "r²SCAN-D4": 3.06, "B2GP-PLYP-D3(BJ)": 3.07, "CCSD(T)": 3.0}, {"member": "e⁻ + Si(nPr) → Si + nPr⁻ (X = nPr, propyl)", "ωB97M-V": 2.94, "PBE0-D3(BJ)": 2.99, "r²SCAN-D4": 2.86, "B2GP-PLYP-D3(BJ)": 2.91, "CCSD(T)": 2.83}, {"member": "e⁻ + Si(CF3) → Si + CF3⁻ (X = CF3, trifluoromethyl)", "ωB97M-V": 1.1, "PBE0-D3(BJ)": 1.22, "r²SCAN-D4": 1.15, "B2GP-PLYP-D3(BJ)": 1.1, "CCSD(T)": 1.06}, {"member": "e⁻ + Si(vinyl) → Si + C2H3⁻ (X = vinyl, vinyl)", "ωB97M-V": 2.82, "PBE0-D3(BJ)": 2.94, "r²SCAN-D4": 2.91, "B2GP-PLYP-D3(BJ)": 2.81, "CCSD(T)": 2.74}, {"member": "e⁻ + SiPh → Si + Ph⁻ (X = Ph)", "ωB97M-V": 2.46, "PBE0-D3(BJ)": 2.61, "r²SCAN-D4": 2.53, "B2GP-PLYP-D3(BJ)": 2.54, "CCSD(T)": 2.42}, {"member": "e⁻ + Si(SiH3) → Si + SiH3⁻ (X = SiH3, silyl)", "ωB97M-V": 1.09, "PBE0-D3(BJ)": 1.2, "r²SCAN-D4": 1.14, "B2GP-PLYP-D3(BJ)": 1.21, "CCSD(T)": 1.1}, {"member": "e⁻ + Si(SiCl3) → Si + SiCl3⁻ (X = SiCl3, trichlorosilyl)", "ωB97M-V": -0.22, "PBE0-D3(BJ)": 0.01, "r²SCAN-D4": 0.02, "B2GP-PLYP-D3(BJ)": -0.16, "CCSD(T)": -0.23}, {"member": "e⁻ + SiF → Si + F⁻ (X = F)", "ωB97M-V": 2.8, "PBE0-D3(BJ)": 2.72, "r²SCAN-D4": 2.75, "B2GP-PLYP-D3(BJ)": 2.68, "CCSD(T)": 2.7}, {"member": "e⁻ + SiCl → Si + Cl⁻ (X = Cl)", "ωB97M-V": 0.88, "PBE0-D3(BJ)": 0.9, "r²SCAN-D4": 0.88, "B2GP-PLYP-D3(BJ)": 0.82, "CCSD(T)": 0.8}, {"member": "e⁻ + SiBr → Si + Br⁻ (X = Br)", "ωB97M-V": 0.5, "PBE0-D3(BJ)": 0.54, "r²SCAN-D4": 0.52, "B2GP-PLYP-D3(BJ)": 0.47, "CCSD(T)": 0.41}, {"member": "e⁻ + SiI → Si + I⁻ (X = I)", "ωB97M-V": 0.06, "PBE0-D3(BJ)": 0.17, "r²SCAN-D4": 0.13, "B2GP-PLYP-D3(BJ)": 0.11, "CCSD(T)": 0.01}, {"member": "e⁻ + Si(NCO) → Si + NCO⁻ (X = NCO, isocyanato)", "ωB97M-V": 1.23, "PBE0-D3(BJ)": 1.29, "r²SCAN-D4": 1.3, "B2GP-PLYP-D3(BJ)": 1.17, "CCSD(T)": 1.05}, {"member": "e⁻ + Si(NH2) → Si + NH2⁻ (X = NH2, amido)", "ωB97M-V": 3.76, "PBE0-D3(BJ)": 3.8, "r²SCAN-D4": 3.76, "B2GP-PLYP-D3(BJ)": 3.69, "CCSD(T)": 3.62}, {"member": "e⁻ + Si(NHMe) → Si + NHMe⁻ (X = NHMe, methylamido)", "ωB97M-V": 3.8, "PBE0-D3(BJ)": 3.83, "r²SCAN-D4": 3.79, "B2GP-PLYP-D3(BJ)": 3.79, "CCSD(T)": 3.72}, {"member": "e⁻ + Si(NHtBu) → Si + NHtBu⁻ (X = NHtBu, tert-butylamido)", "ωB97M-V": 3.47, "PBE0-D3(BJ)": 3.53, "r²SCAN-D4": 3.44, "B2GP-PLYP-D3(BJ)": 3.46, "CCSD(T)": 3.36}, {"member": "e⁻ + Si(NMe2) → Si + NMe2⁻ (X = NMe2, dimethylamido)", "ωB97M-V": 3.47, "PBE0-D3(BJ)": 3.46, "r²SCAN-D4": 3.4, "B2GP-PLYP-D3(BJ)": 3.47, "CCSD(T)": 3.43}, {"member": "e⁻ + Si(NEt2) → Si + NEt2⁻ (X = NEt2, diethylamido)", "ωB97M-V": 3.22, "PBE0-D3(BJ)": 3.23, "r²SCAN-D4": 3.14, "B2GP-PLYP-D3(BJ)": 3.22, "CCSD(T)": 3.17}, {"member": "e⁻ + Si(NiPr2) → Si + NiPr2⁻ (X = NiPr2, diisopropylamido)", "ωB97M-V": 3.14, "PBE0-D3(BJ)": 3.19, "r²SCAN-D4": 3.08, "B2GP-PLYP-D3(BJ)": 3.15, "CCSD(T)": 3.06}, {"member": "e⁻ + Si(NsBu2) → Si + NsBu2⁻ (X = NsBu2, di-sec-butylamido)", "ωB97M-V": 2.98, "PBE0-D3(BJ)": 3.04, "r²SCAN-D4": 2.91, "B2GP-PLYP-D3(BJ)": 2.99}, {"member": "e⁻ + Si(NC4H8) → Si + NC4H8⁻ (X = NC4H8, pyrrolidino)", "ωB97M-V": 3.38, "PBE0-D3(BJ)": 3.38, "r²SCAN-D4": 3.28, "B2GP-PLYP-D3(BJ)": 3.36, "CCSD(T)": 3.28}, {"member": "e⁻ + Si(NHSiMe3) → Si + NHSiMe3⁻ (X = NHSiMe3, trimethylsilylamido)", "ωB97M-V": 2.84, "PBE0-D3(BJ)": 2.91, "r²SCAN-D4": 2.83, "B2GP-PLYP-D3(BJ)": 2.84, "CCSD(T)": 2.71}, {"member": "e⁻ + Si(NSi2H6) → Si + NSi2H6⁻ (X = NSi2H6, disilylamido)", "ωB97M-V": 1.56, "PBE0-D3(BJ)": 1.59, "r²SCAN-D4": 1.49, "B2GP-PLYP-D3(BJ)": 1.64, "CCSD(T)": 1.5}, {"member": "e⁻ + Si(OH) → Si + OH⁻ (X = OH, hydroxo)", "ωB97M-V": 3.39, "PBE0-D3(BJ)": 3.37, "r²SCAN-D4": 3.36, "B2GP-PLYP-D3(BJ)": 3.28, "CCSD(T)": 3.24}, {"member": "e⁻ + Si(OMe) → Si + OCH3⁻ (X = OMe, methoxo)", "ωB97M-V": 3.08, "PBE0-D3(BJ)": 3.0, "r²SCAN-D4": 2.98, "B2GP-PLYP-D3(BJ)": 3.04, "CCSD(T)": 3.0}, {"member": "e⁻ + Si(OEt) → Si + OEt⁻ (X = OEt, ethoxo)", "ωB97M-V": 2.98, "PBE0-D3(BJ)": 2.91, "r²SCAN-D4": 2.86, "B2GP-PLYP-D3(BJ)": 2.94, "CCSD(T)": 2.89}, {"member": "e⁻ + Si(OtBu) → Si + OtBu⁻ (X = OtBu, tert-butoxo)", "ωB97M-V": 2.85, "PBE0-D3(BJ)": 2.81, "r²SCAN-D4": 2.75, "B2GP-PLYP-D3(BJ)": 2.81, "CCSD(T)": 2.74}, {"member": "e⁻ + Si(OSiH3) → Si + SiH3O⁻ (X = OSiH3, siloxo)", "ωB97M-V": 2.06, "PBE0-D3(BJ)": 2.01, "r²SCAN-D4": 1.95, "B2GP-PLYP-D3(BJ)": 2.06, "CCSD(T)": 1.96}], "agreement": {"margin": 0.05, "all methods": {"on_each_member's_sign": {"agree": 28, "disagree": 0, "too_close_to_tell": 2}, "on_each_pair's_order": {"agree": 402, "disagree": 3, "too_close_to_tell": 30}}, "PBE0-D3(BJ) against ωB97M-V": {"on_each_member's_sign": {"agree": 29, "disagree": 0, "too_close_to_tell": 1}, "on_each_pair's_order": {"agree": 410, "disagree": 0, "too_close_to_tell": 25}, "mean_difference": 0.0443, "mean_absolute_difference_as_percent_of_the_mean_size": 2.8, "mean_absolute_difference_in_changes_between_members_as_percent_of_their_mean_size": 6.4}, "r²SCAN-D4 against ωB97M-V": {"on_each_member's_sign": {"agree": 29, "disagree": 0, "too_close_to_tell": 1}, "on_each_pair's_order": {"agree": 409, "disagree": 0, "too_close_to_tell": 26}, "mean_difference": -0.014, "mean_absolute_difference_as_percent_of_the_mean_size": 2.6, "mean_absolute_difference_in_changes_between_members_as_percent_of_their_mean_size": 6.9}, "B2GP-PLYP-D3(BJ) against ωB97M-V": {"on_each_member's_sign": {"agree": 30, "disagree": 0}, "on_each_pair's_order": {"agree": 414, "disagree": 0, "too_close_to_tell": 21}, "mean_difference": -0.00733, "mean_absolute_difference_as_percent_of_the_mean_size": 1.9, "mean_absolute_difference_in_changes_between_members_as_percent_of_their_mean_size": 5.4}, "CCSD(T) against ωB97M-V": {"on_each_member's_sign": {"agree": 28, "disagree": 0, "too_close_to_tell": 1}, "on_each_pair's_order": {"agree": 390, "disagree": 0, "too_close_to_tell": 16}, "mean_difference": -0.0821, "mean_absolute_difference_as_percent_of_the_mean_size": 3.5, "mean_absolute_difference_in_changes_between_members_as_percent_of_their_mean_size": 3.8}}}, {"quantity": "the threshold at 0 K of dissociative ionisation, in eV", "methods_and_checks": ["A threshold is the least energy that an electron has to bring for the parts at rest, with no barrier or resonance calculated, and a negative one means that the step gives out energy. Single points in PySCF, in a triple-zeta basis with diffuse functions (quadruple zeta for CCSD(T)), on ωB97X-D3(BJ) structures, with a shared spin–orbit shift and, unless the value is vertical, zero-point energy. A member may never have been made. Each ion has the lowest form that any start reached. Other isomers weren't searched for, and may lie lower. The check that follows covers only the members that are marked as within it. On 16 measured thresholds of dissociative ionisation (of halomethanes, three hydrides and three carbonyls), ωB97M-V is off by a mean of 0.25 eV (2.1%), which passes the limit of 3% that was set beforehand, as do its trends."], "members": [{"member": "e⁻ + SiCp → Si⁺ + Cp + 2 e⁻ (X = Cp)", "ωB97M-V": 10.97, "PBE0-D3(BJ)": 11.35, "r²SCAN-D4": 11.35, "B2GP-PLYP-D3(BJ)": 11.06, "CCSD(T)": 11.11}, {"member": "e⁻ + SiH → Si⁺ + H + 2 e⁻ (X = H)", "ωB97M-V": 10.99, "PBE0-D3(BJ)": 11.17, "r²SCAN-D4": 11.3, "B2GP-PLYP-D3(BJ)": 10.99, "CCSD(T)": 11.16}, {"member": "e⁻ + SiMe → Si⁺ + CH3 + 2 e⁻ (X = Me)", "ωB97M-V": 10.92, "PBE0-D3(BJ)": 11.16, "r²SCAN-D4": 11.12, "B2GP-PLYP-D3(BJ)": 10.89, "CCSD(T)": 11.04}, {"member": "e⁻ + SiEt → Si⁺ + C2H5 + 2 e⁻ (X = Et)", "ωB97M-V": 10.73, "PBE0-D3(BJ)": 10.96, "r²SCAN-D4": 10.91, "B2GP-PLYP-D3(BJ)": 10.73, "CCSD(T)": 10.89}, {"member": "e⁻ + Si(nPr) → Si⁺ + nPr + 2 e⁻ (X = nPr, propyl)", "ωB97M-V": 10.76, "PBE0-D3(BJ)": 11.0, "r²SCAN-D4": 10.95, "B2GP-PLYP-D3(BJ)": 10.77, "CCSD(T)": 10.92}, {"member": "e⁻ + Si(CF3) → Si⁺ + CF3 + 2 e⁻ (X = CF3, trifluoromethyl)", "ωB97M-V": 10.83, "PBE0-D3(BJ)": 10.91, "r²SCAN-D4": 10.95, "B2GP-PLYP-D3(BJ)": 10.75, "CCSD(T)": 10.94}, {"member": "e⁻ + Si(vinyl) → Si⁺ + C2H3 + 2 e⁻ (X = vinyl, vinyl)", "ωB97M-V": 11.41, "PBE0-D3(BJ)": 11.66, "r²SCAN-D4": 11.66, "B2GP-PLYP-D3(BJ)": 11.41, "CCSD(T)": 11.52}, {"member": "e⁻ + SiPh → Si⁺ + Ph + 2 e⁻ (X = Ph)", "ωB97M-V": 11.48, "PBE0-D3(BJ)": 11.72, "r²SCAN-D4": 11.67, "B2GP-PLYP-D3(BJ)": 11.6, "CCSD(T)": 11.65}, {"member": "e⁻ + Si(SiH3) → Si⁺ + SiH3 + 2 e⁻ (X = SiH3, silyl)", "ωB97M-V": 10.43, "PBE0-D3(BJ)": 10.71, "r²SCAN-D4": 10.7, "B2GP-PLYP-D3(BJ)": 10.46, "CCSD(T)": 10.59}, {"member": "e⁻ + Si(SiCl3) → Si⁺ + SiCl3 + 2 e⁻ (X = SiCl3, trichlorosilyl)", "ωB97M-V": 10.7, "PBE0-D3(BJ)": 10.99, "r²SCAN-D4": 11.0, "B2GP-PLYP-D3(BJ)": 10.69, "CCSD(T)": 10.8}, {"member": "e⁻ + SiF → Si⁺ + F + 2 e⁻ (X = F)", "ωB97M-V": 14.03, "PBE0-D3(BJ)": 14.14, "r²SCAN-D4": 14.33, "B2GP-PLYP-D3(BJ)": 14.03, "CCSD(T)": 14.16}, {"member": "e⁻ + SiCl → Si⁺ + Cl + 2 e⁻ (X = Cl)", "ωB97M-V": 12.36, "PBE0-D3(BJ)": 12.61, "r²SCAN-D4": 12.74, "B2GP-PLYP-D3(BJ)": 12.33, "CCSD(T)": 12.44}, {"member": "e⁻ + SiBr → Si⁺ + Br + 2 e⁻ (X = Br)", "ωB97M-V": 11.62, "PBE0-D3(BJ)": 12.0, "r²SCAN-D4": 12.14, "B2GP-PLYP-D3(BJ)": 11.7, "CCSD(T)": 11.78}, {"member": "e⁻ + SiI → Si⁺ + I + 2 e⁻ (X = I)", "ωB97M-V": 10.88, "PBE0-D3(BJ)": 11.33, "r²SCAN-D4": 11.43, "B2GP-PLYP-D3(BJ)": 11.02, "CCSD(T)": 11.07}, {"member": "e⁻ + Si(NCO) → Si⁺ + NCO + 2 e⁻ (X = NCO, isocyanato)", "ωB97M-V": 12.61, "PBE0-D3(BJ)": 12.9, "r²SCAN-D4": 12.95, "B2GP-PLYP-D3(BJ)": 12.76, "CCSD(T)": 12.74}, {"member": "e⁻ + Si(NH2) → Si⁺ + NH2 + 2 e⁻ (X = NH2, amido)", "ωB97M-V": 12.33, "PBE0-D3(BJ)": 12.53, "r²SCAN-D4": 12.59, "B2GP-PLYP-D3(BJ)": 12.34, "CCSD(T)": 12.45}, {"member": "e⁻ + Si(NHMe) → Si⁺ + NHMe + 2 e⁻ (X = NHMe, methylamido)", "ωB97M-V": 12.08, "PBE0-D3(BJ)": 12.3, "r²SCAN-D4": 12.34, "B2GP-PLYP-D3(BJ)": 12.15, "CCSD(T)": 12.27}, {"member": "e⁻ + Si(NHtBu) → Si⁺ + NHtBu + 2 e⁻ (X = NHtBu, tert-butylamido)", "ωB97M-V": 12.1, "PBE0-D3(BJ)": 12.33, "r²SCAN-D4": 12.37, "B2GP-PLYP-D3(BJ)": 12.18, "CCSD(T)": 12.29}, {"member": "e⁻ + Si(NMe2) → Si⁺ + NMe2 + 2 e⁻ (X = NMe2, dimethylamido)", "ωB97M-V": 11.83, "PBE0-D3(BJ)": 12.06, "r²SCAN-D4": 12.09, "B2GP-PLYP-D3(BJ)": 11.94, "CCSD(T)": 12.06}, {"member": "e⁻ + Si(NEt2) → Si⁺ + NEt2 + 2 e⁻ (X = NEt2, diethylamido)", "ωB97M-V": 11.77, "PBE0-D3(BJ)": 12.0, "r²SCAN-D4": 12.03, "B2GP-PLYP-D3(BJ)": 11.89, "CCSD(T)": 12.02}, {"member": "e⁻ + Si(NiPr2) → Si⁺ + NiPr2 + 2 e⁻ (X = NiPr2, diisopropylamido)", "ωB97M-V": 11.78, "PBE0-D3(BJ)": 12.01, "r²SCAN-D4": 12.02, "B2GP-PLYP-D3(BJ)": 11.89, "CCSD(T)": 12.0}, {"member": "e⁻ + Si(NsBu2) → Si⁺ + NsBu2 + 2 e⁻ (X = NsBu2, di-sec-butylamido)", "ωB97M-V": 11.7, "PBE0-D3(BJ)": 11.95, "r²SCAN-D4": 11.94, "B2GP-PLYP-D3(BJ)": 11.81}, {"member": "e⁻ + Si(NC4H8) → Si⁺ + NC4H8 + 2 e⁻ (X = NC4H8, pyrrolidino)", "ωB97M-V": 11.78, "PBE0-D3(BJ)": 11.99, "r²SCAN-D4": 12.02, "B2GP-PLYP-D3(BJ)": 11.89, "CCSD(T)": 12.01}, {"member": "e⁻ + Si(NHSiMe3) → Si⁺ + NHSiMe3 + 2 e⁻ (X = NHSiMe3, trimethylsilylamido)", "ωB97M-V": 12.52, "PBE0-D3(BJ)": 12.75, "r²SCAN-D4": 12.78, "B2GP-PLYP-D3(BJ)": 12.62, "CCSD(T)": 12.71}, {"member": "e⁻ + Si(NSi2H6) → Si⁺ + NSi2H6 + 2 e⁻ (X = NSi2H6, disilylamido)", "ωB97M-V": 12.42, "PBE0-D3(BJ)": 12.64, "r²SCAN-D4": 12.63, "B2GP-PLYP-D3(BJ)": 12.58, "CCSD(T)": 12.65}, {"member": "e⁻ + Si(OH) → Si⁺ + OH + 2 e⁻ (X = OH, hydroxo)", "ωB97M-V": 12.99, "PBE0-D3(BJ)": 13.15, "r²SCAN-D4": 13.27, "B2GP-PLYP-D3(BJ)": 13.02, "CCSD(T)": 13.14}, {"member": "e⁻ + Si(OMe) → Si⁺ + OCH3 + 2 e⁻ (X = OMe, methoxo)", "ωB97M-V": 12.44, "PBE0-D3(BJ)": 12.57, "r²SCAN-D4": 12.66, "B2GP-PLYP-D3(BJ)": 12.54, "CCSD(T)": 12.66}, {"member": "e⁻ + Si(OEt) → Si⁺ + OEt + 2 e⁻ (X = OEt, ethoxo)", "note": "OEt keeps 1 imaginary mode, of up to 64i cm⁻¹, which pushing the atoms that way didn't remove.", "ωB97M-V": 12.42, "PBE0-D3(BJ)": 12.56, "r²SCAN-D4": 12.65, "B2GP-PLYP-D3(BJ)": 12.55, "CCSD(T)": 12.66}, {"member": "e⁻ + Si(OtBu) → Si⁺ + OtBu + 2 e⁻ (X = OtBu, tert-butoxo)", "ωB97M-V": 12.52, "PBE0-D3(BJ)": 12.67, "r²SCAN-D4": 12.75, "B2GP-PLYP-D3(BJ)": 12.64, "CCSD(T)": 12.74}, {"member": "e⁻ + Si(OSiH3) → Si⁺ + SiH3O + 2 e⁻ (X = OSiH3, siloxo)", "ωB97M-V": 13.12, "PBE0-D3(BJ)": 13.26, "r²SCAN-D4": 13.33, "B2GP-PLYP-D3(BJ)": 13.26, "CCSD(T)": 13.34}], "agreement": {"margin": 0.05, "all methods": {"on_each_member's_sign": {"agree": 30, "disagree": 0}, "on_each_pair's_order": {"agree": 388, "disagree": 12, "too_close_to_tell": 35}}, "PBE0-D3(BJ) against ωB97M-V": {"on_each_member's_sign": {"agree": 30, "disagree": 0}, "on_each_pair's_order": {"agree": 399, "disagree": 3, "too_close_to_tell": 33}, "mean_difference": 0.229, "mean_absolute_difference_as_percent_of_the_mean_size": 1.9, "mean_absolute_difference_in_changes_between_members_as_percent_of_their_mean_size": 8.8}, "r²SCAN-D4 against ωB97M-V": {"on_each_member's_sign": {"agree": 30, "disagree": 0}, "on_each_pair's_order": {"agree": 400, "disagree": 9, "too_close_to_tell": 26}, "mean_difference": 0.272, "mean_absolute_difference_as_percent_of_the_mean_size": 2.3, "mean_absolute_difference_in_changes_between_members_as_percent_of_their_mean_size": 9.4}, "B2GP-PLYP-D3(BJ) against ωB97M-V": {"on_each_member's_sign": {"agree": 30, "disagree": 0}, "on_each_pair's_order": {"agree": 412, "disagree": 0, "too_close_to_tell": 23}, "mean_difference": 0.0657, "mean_absolute_difference_as_percent_of_the_mean_size": 0.6, "mean_absolute_difference_in_changes_between_members_as_percent_of_their_mean_size": 7.6}, "CCSD(T) against ωB97M-V": {"on_each_member's_sign": {"agree": 29, "disagree": 0}, "on_each_pair's_order": {"agree": 381, "disagree": 0, "too_close_to_tell": 25}, "mean_difference": 0.172, "mean_absolute_difference_as_percent_of_the_mean_size": 1.5, "mean_absolute_difference_in_changes_between_members_as_percent_of_their_mean_size": 5.6}}}, {"quantity": "the threshold at 0 K of dissociative attachment, with the electron on what remains, in eV", "methods_and_checks": ["A threshold is the least energy that an electron has to bring for the parts at rest, with no barrier or resonance calculated, and a negative one means that the step gives out energy. Single points in PySCF, in a triple-zeta basis with diffuse functions (quadruple zeta for CCSD(T)), on ωB97X-D3(BJ) structures, with a shared spin–orbit shift and, unless the value is vertical, zero-point energy. A member may never have been made. Each ion has the lowest form that any start reached. Other isomers weren't searched for, and may lie lower. Thresholds of attachment aren't checked against measurements."], "members": [{"member": "e⁻ + SiCp → Si⁻ + Cp (X = Cp)", "ωB97M-V": 1.8, "PBE0-D3(BJ)": 1.71, "r²SCAN-D4": 1.53, "B2GP-PLYP-D3(BJ)": 1.8, "CCSD(T)": 1.59}, {"member": "e⁻ + SiH → Si⁻ + H (X = H)", "ωB97M-V": 1.82, "PBE0-D3(BJ)": 1.53, "r²SCAN-D4": 1.48, "B2GP-PLYP-D3(BJ)": 1.73, "CCSD(T)": 1.64}, {"member": "e⁻ + SiMe → Si⁻ + CH3 (X = Me)", "ωB97M-V": 1.75, "PBE0-D3(BJ)": 1.52, "r²SCAN-D4": 1.3, "B2GP-PLYP-D3(BJ)": 1.64, "CCSD(T)": 1.52}, {"member": "e⁻ + SiEt → Si⁻ + C2H5 (X = Et)", "ωB97M-V": 1.56, "PBE0-D3(BJ)": 1.32, "r²SCAN-D4": 1.09, "B2GP-PLYP-D3(BJ)": 1.48, "CCSD(T)": 1.37}, {"member": "e⁻ + Si(nPr) → Si⁻ + nPr (X = nPr, propyl)", "ωB97M-V": 1.58, "PBE0-D3(BJ)": 1.36, "r²SCAN-D4": 1.13, "B2GP-PLYP-D3(BJ)": 1.52, "CCSD(T)": 1.41}, {"member": "e⁻ + Si(CF3) → Si⁻ + CF3 (X = CF3, trifluoromethyl)", "ωB97M-V": 1.65, "PBE0-D3(BJ)": 1.28, "r²SCAN-D4": 1.13, "B2GP-PLYP-D3(BJ)": 1.5, "CCSD(T)": 1.42}, {"member": "e⁻ + Si(vinyl) → Si⁻ + C2H3 (X = vinyl, vinyl)", "ωB97M-V": 2.24, "PBE0-D3(BJ)": 2.02, "r²SCAN-D4": 1.84, "B2GP-PLYP-D3(BJ)": 2.16, "CCSD(T)": 2.01}, {"member": "e⁻ + SiPh → Si⁻ + Ph (X = Ph)", "ωB97M-V": 2.3, "PBE0-D3(BJ)": 2.09, "r²SCAN-D4": 1.86, "B2GP-PLYP-D3(BJ)": 2.35, "CCSD(T)": 2.13}, {"member": "e⁻ + Si(SiH3) → Si⁻ + SiH3 (X = SiH3, silyl)", "ωB97M-V": 1.26, "PBE0-D3(BJ)": 1.07, "r²SCAN-D4": 0.89, "B2GP-PLYP-D3(BJ)": 1.2, "CCSD(T)": 1.07}, {"member": "e⁻ + Si(SiCl3) → Si⁻ + SiCl3 (X = SiCl3, trichlorosilyl)", "ωB97M-V": 1.52, "PBE0-D3(BJ)": 1.36, "r²SCAN-D4": 1.19, "B2GP-PLYP-D3(BJ)": 1.44, "CCSD(T)": 1.28}, {"member": "e⁻ + SiF → Si⁻ + F (X = F)", "ωB97M-V": 4.85, "PBE0-D3(BJ)": 4.5, "r²SCAN-D4": 4.52, "B2GP-PLYP-D3(BJ)": 4.78, "CCSD(T)": 4.64}, {"member": "e⁻ + SiCl → Si⁻ + Cl (X = Cl)", "ωB97M-V": 3.19, "PBE0-D3(BJ)": 2.97, "r²SCAN-D4": 2.92, "B2GP-PLYP-D3(BJ)": 3.08, "CCSD(T)": 2.92}, {"member": "e⁻ + SiBr → Si⁻ + Br (X = Br)", "ωB97M-V": 2.45, "PBE0-D3(BJ)": 2.36, "r²SCAN-D4": 2.32, "B2GP-PLYP-D3(BJ)": 2.45, "CCSD(T)": 2.26}, {"member": "e⁻ + SiI → Si⁻ + I (X = I)", "ωB97M-V": 1.71, "PBE0-D3(BJ)": 1.69, "r²SCAN-D4": 1.61, "B2GP-PLYP-D3(BJ)": 1.77, "CCSD(T)": 1.55}, {"member": "e⁻ + Si(NCO) → Si⁻ + NCO (X = NCO, isocyanato)", "ωB97M-V": 3.43, "PBE0-D3(BJ)": 3.26, "r²SCAN-D4": 3.13, "B2GP-PLYP-D3(BJ)": 3.51, "CCSD(T)": 3.22}, {"member": "e⁻ + Si(NH2) → Si⁻ + NH2 (X = NH2, amido)", "ωB97M-V": 3.15, "PBE0-D3(BJ)": 2.9, "r²SCAN-D4": 2.77, "B2GP-PLYP-D3(BJ)": 3.09, "CCSD(T)": 2.94}, {"member": "e⁻ + Si(NHMe) → Si⁻ + NHMe (X = NHMe, methylamido)", "ωB97M-V": 2.91, "PBE0-D3(BJ)": 2.66, "r²SCAN-D4": 2.52, "B2GP-PLYP-D3(BJ)": 2.9, "CCSD(T)": 2.75}, {"member": "e⁻ + Si(NHtBu) → Si⁻ + NHtBu (X = NHtBu, tert-butylamido)", "ωB97M-V": 2.93, "PBE0-D3(BJ)": 2.69, "r²SCAN-D4": 2.55, "B2GP-PLYP-D3(BJ)": 2.93, "CCSD(T)": 2.77}, {"member": "e⁻ + Si(NMe2) → Si⁻ + NMe2 (X = NMe2, dimethylamido)", "ωB97M-V": 2.66, "PBE0-D3(BJ)": 2.42, "r²SCAN-D4": 2.27, "B2GP-PLYP-D3(BJ)": 2.68, "CCSD(T)": 2.54}, {"member": "e⁻ + Si(NEt2) → Si⁻ + NEt2 (X = NEt2, diethylamido)", "ωB97M-V": 2.6, "PBE0-D3(BJ)": 2.37, "r²SCAN-D4": 2.21, "B2GP-PLYP-D3(BJ)": 2.64, "CCSD(T)": 2.5}, {"member": "e⁻ + Si(NiPr2) → Si⁻ + NiPr2 (X = NiPr2, diisopropylamido)", "ωB97M-V": 2.6, "PBE0-D3(BJ)": 2.38, "r²SCAN-D4": 2.21, "B2GP-PLYP-D3(BJ)": 2.63, "CCSD(T)": 2.48}, {"member": "e⁻ + Si(NsBu2) → Si⁻ + NsBu2 (X = NsBu2, di-sec-butylamido)", "ωB97M-V": 2.52, "PBE0-D3(BJ)": 2.31, "r²SCAN-D4": 2.13, "B2GP-PLYP-D3(BJ)": 2.55}, {"member": "e⁻ + Si(NC4H8) → Si⁻ + NC4H8 (X = NC4H8, pyrrolidino)", "ωB97M-V": 2.6, "PBE0-D3(BJ)": 2.35, "r²SCAN-D4": 2.2, "B2GP-PLYP-D3(BJ)": 2.64, "CCSD(T)": 2.49}, {"member": "e⁻ + Si(NHSiMe3) → Si⁻ + NHSiMe3 (X = NHSiMe3, trimethylsilylamido)", "ωB97M-V": 3.35, "PBE0-D3(BJ)": 3.11, "r²SCAN-D4": 2.96, "B2GP-PLYP-D3(BJ)": 3.37, "CCSD(T)": 3.19}, {"member": "e⁻ + Si(NSi2H6) → Si⁻ + NSi2H6 (X = NSi2H6, disilylamido)", "ωB97M-V": 3.25, "PBE0-D3(BJ)": 3.0, "r²SCAN-D4": 2.81, "B2GP-PLYP-D3(BJ)": 3.33, "CCSD(T)": 3.13}, {"member": "e⁻ + Si(OH) → Si⁻ + OH (X = OH, hydroxo)", "ωB97M-V": 3.82, "PBE0-D3(BJ)": 3.51, "r²SCAN-D4": 3.45, "B2GP-PLYP-D3(BJ)": 3.77, "CCSD(T)": 3.62}, {"member": "e⁻ + Si(OMe) → Si⁻ + OCH3 (X = OMe, methoxo)", "ωB97M-V": 3.26, "PBE0-D3(BJ)": 2.93, "r²SCAN-D4": 2.84, "B2GP-PLYP-D3(BJ)": 3.29, "CCSD(T)": 3.14}, {"member": "e⁻ + Si(OEt) → Si⁻ + OEt (X = OEt, ethoxo)", "note": "OEt keeps 1 imaginary mode, of up to 64i cm⁻¹, which pushing the atoms that way didn't remove.", "ωB97M-V": 3.25, "PBE0-D3(BJ)": 2.92, "r²SCAN-D4": 2.83, "B2GP-PLYP-D3(BJ)": 3.3, "CCSD(T)": 3.14}, {"member": "e⁻ + Si(OtBu) → Si⁻ + OtBu (X = OtBu, tert-butoxo)", "ωB97M-V": 3.34, "PBE0-D3(BJ)": 3.03, "r²SCAN-D4": 2.93, "B2GP-PLYP-D3(BJ)": 3.39, "CCSD(T)": 3.22}, {"member": "e⁻ + Si(OSiH3) → Si⁻ + SiH3O (X = OSiH3, siloxo)", "ωB97M-V": 3.95, "PBE0-D3(BJ)": 3.62, "r²SCAN-D4": 3.51, "B2GP-PLYP-D3(BJ)": 4.01, "CCSD(T)": 3.82}], "agreement": {"margin": 0.05, "all methods": {"on_each_member's_sign": {"agree": 30, "disagree": 0}, "on_each_pair's_order": {"agree": 390, "disagree": 13, "too_close_to_tell": 32}}, "PBE0-D3(BJ) against ωB97M-V": {"on_each_member's_sign": {"agree": 30, "disagree": 0}, "on_each_pair's_order": {"agree": 401, "disagree": 3, "too_close_to_tell": 31}, "mean_difference": -0.235, "mean_absolute_difference_as_percent_of_the_mean_size": 8.9, "mean_absolute_difference_in_changes_between_members_as_percent_of_their_mean_size": 8.7}, "r²SCAN-D4 against ωB97M-V": {"on_each_member's_sign": {"agree": 30, "disagree": 0}, "on_each_pair's_order": {"agree": 403, "disagree": 11, "too_close_to_tell": 21}, "mean_difference": -0.372, "mean_absolute_difference_as_percent_of_the_mean_size": 14.1, "mean_absolute_difference_in_changes_between_members_as_percent_of_their_mean_size": 9.3}, "B2GP-PLYP-D3(BJ) against ωB97M-V": {"on_each_member's_sign": {"agree": 30, "disagree": 0}, "on_each_pair's_order": {"agree": 413, "disagree": 0, "too_close_to_tell": 22}, "mean_difference": -0.0123, "mean_absolute_difference_as_percent_of_the_mean_size": 2.1, "mean_absolute_difference_in_changes_between_members_as_percent_of_their_mean_size": 7.6}, "CCSD(T) against ωB97M-V": {"on_each_member's_sign": {"agree": 29, "disagree": 0}, "on_each_pair's_order": {"agree": 383, "disagree": 0, "too_close_to_tell": 23}, "mean_difference": -0.173, "mean_absolute_difference_as_percent_of_the_mean_size": 6.5, "mean_absolute_difference_in_changes_between_members_as_percent_of_their_mean_size": 5.4}}}]}